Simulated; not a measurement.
{"formula": "La2W3O12", "space_group": "C2/c", "property": "barrier to an ion's migration", "of": {"ion": "La", "charge": 3, "mechanism": "interstitial", "path": "the easiest"}, "method": {"name": "a search for hops in the learned potential PET-MAD, which gave no path to be calculated in r²SCAN", "program": "UPET 0.3.1 and ASE 3.30", "known_error": "For insulators' own interstitials we have compared only four barriers with measurements, and plain r²SCAN was 0.2 to 0.4 eV too low for F in three fluorites, and 0.06 for Ag in AgBr."}, "notes": ["The search ran in the learned potential PET-MAD, in a supercell of 68 atoms that repeats every 7.9 Å, with the crystal's lattice held. The potential has no notion of charge.", "Every barrier, place, length and energy here, but the perfect crystal's, comes from structures that the learned potential relaxed and DFT didn't.", "Within one search, any second potential only recalculates the energies, with no atom moved, and its figures aren't given here.", "The values leave out spin–orbit coupling.", "The remaining notes are on the crystal's structure and ground state.", "In a wide-gap oxide of Ti, V, Nb, Ta, Mo or W, the gap in r²SCAN is typically 0 to 15% below the measured edge of absorption, by our tests."], "values": {"barrier_eV": null}, "structure": {"cell": {"a": 7.902, "b": 11.846, "c": 11.717, "beta": 109.42}, "sites": [["La", "8f", 0.1816, 0.1264, 0.096], ["W", "4e", 0, 0.8819, 0.25], ["W", "8f", 0.1543, 0.3537, 0.5464], ["O", "8f", 0.0123, 0.0404, 0.8853], ["O", "8f", 0.0685, 0.3001, 0.9617], ["O", "8f", 0.1179, 0.2126, 0.4266], ["O", "8f", 0.1373, 0.4613, 0.4413], ["O", "8f", 0.1909, 0.2043, 0.7803], ["O", "8f", 0.219, 0.4223, 0.69]], "relaxed_in": "r²SCAN", "starting_structure": "a calculated one from the Materials Project"}, "ground_state": {"method": "r²SCAN", "program": "dft", "energy_above_hull_meV_per_atom": 0, "magnetic_order": "none"}, "notes_on_the_results": {"notes": ["No barrier is given, since the search in the learned potential found no path through the crystal among the hops of up to 5.4 Å that it screened. Longer hops, and paths by way of any but the lowest few resting places, weren't tried.", "The interstitial is at (0.50, 0.11, 0.75), with 8 O at 2.41 to 2.69 Å and 5 W at 3.53 to 3.96 Å."]}, "run_times": {"this_property": ["The learned potential PET-MAD, relaxations and nudged elastic bands for an interstitial's hops, then single points of the smaller cell in PET-OMat (69 atoms, minima and saddles relaxed again with 273 atoms): 1.9 min on 16 vCPUs (Intel Xeon)."]}}